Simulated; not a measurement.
{"formula": "SrCuZn", "space_group": "C2/m", "property": "Bader charges", "method": {"name": "r²SCAN, with Bader's analysis of the density", "program": "our DFT code", "known_error": "In our tests on over 100 crystals, our DFT code's and VASP's mean charges of an element differed by 0.01 e in the median, and by about 0.3 e at most, in perchlorates, where our DFT code's match a calculation with all the electrons."}, "notes": ["A Bader charge is not an oxidation state: in a salt it's usually smaller, and in an alloy it also counts how the atoms share the space.", "Our own script averages the atoms' charges, and gives any maximum of the density on a bond between two like atoms of a non-metal or metalloid to those atoms.", "Electrons between the atoms, as in an electride, count as an atom's unless the density has a maximum there."], "caution": "The crystal's structure or ground state is in some doubt; see the notes after the results.", "values": {"mean_charges_e": {"Sr": 1.28, "Cu": -0.77, "Zn": -0.51}, "mean_basin_volumes_Å3": {"Sr": 21.0, "Cu": 22.3, "Zn": 24.6}}, "structure": {"cell": {"a": 11.105, "b": 4.155, "c": 7.213, "beta": 125.3}, "sites": [["Sr", "4i", 0.0703, 0, 0.3005], ["Cu", "4i", 0.3681, 0, 0.3152], ["Zn", "4i", 0.2775, 0, 0.9021]], "relaxed_in": "r²SCAN", "starting_structure": "a guess, made by putting other elements into a known structure and scaling its cell"}, "ground_state": {"method": "r²SCAN", "program": "our DFT code", "energy_above_hull_meV_per_atom": 36, "magnetic_order": "none"}, "notes_on_the_results": {"notes": ["The remaining notes are on the crystal's structure and ground state.", "The crystal's relaxation moved far from the starting structure.", "Another structure of this formula, one from Alexandria in space group P-6m2, lies 6 meV per atom below the crystal."]}, "run_times": {"this_property": ["Our DFT code, r²SCAN single point with Bader charges (6 atoms, 672 k-points): 56 s on 4 vCPUs (Intel Xeon)."]}}